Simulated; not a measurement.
{"material": "amorphous Ti₆₀Ta₄₀ oxide", "family": "optical oxide films and glasses", "design": {"base": "Ta", "second": "Ti", "second_percent": 60, "third": null, "third_percent": 0, "fourth": null, "fourth_percent": 0}, "nominal_atomic_percent": {"O": 68.75, "Ta": 12.5, "Ti": 18.75}, "method": "One cell of this glass, which learned potentials quenched from the melt and DFT then relaxed. One cell's values scatter about the glass's. Springs kept the hot anions from pairing. So fast a quench leaves more disorder than a real glass has, and the composition may really crystallise or unmix. VASP then calculated the cells in r²SCAN+rVV10 at one k-point, without spin. A learned potential proposes how the ions follow a strain or a field, and directions in which it slides are pinned. That can leave one cell's modulus a fifth too high. The moduli are Voigt's averages, an upper bound. Neighbours are counted within 1.32 times the cation's usual distance to its three nearest anions, and their means are over the cations. The mean bond length averages each kind of bond's median. The formation energy is from the elements' crystals and molecules, with no correction. The electrons' responses are plain r²SCAN's. The spectrum is of independent electrons on a finer mesh, with the empty bands raised by HSE06's shift. Tauc's line is fitted where α is 30,000 to 200,000 per cm, and no gap is given where it ends well below the cells' lowest transitions. The index is at 633 nm, from ε∞ in a finite field, with that spectrum's dispersion.", "check_against_measurements": {"summary": "Against measurements on dense films and bulk glasses of oxides and oxynitrides, this method's mean error, and its root-mean-square error in a change, were: density 1% low and 5% (45 cases); Young's modulus 18% low and 21% (29 cases); index 1% high and 3% (34 cases); dielectric constant κ 3% low and 37% (76 cases); Tauc gap 13% low and 23% (31 cases, and 1 with no value). Over amorphous materials of all sorts, they were 1% high and 2% for 50 bond lengths, and 1% high and 13% for 53 coordination numbers. No formation energy or thermal conductivity was compared.", "properties": {"density": {"bar": "met", "least_change_taken_as_resolved": "12%"}, "Young's modulus": {"bar": "missed, with an error in a change of 21% (23% among films), against a bar of 11% and 64% for predicting no change", "least_change_taken_as_resolved": "26%"}, "refractive index": {"bar": "missed, with an error in a change of 4.1% among films, against a bar of 3.5% and 19% for predicting no change", "least_change_taken_as_resolved": "7%"}, "dielectric constant κ": {"bar": "missed, with an error in a change of 37% (45% among films), against a bar of 15% and 90% for predicting no change", "least_change_taken_as_resolved": "57%"}, "Tauc gap": {"bar": "missed, with an error in a change of 23%, against a bar of 9% and 39% for predicting no change", "least_change_taken_as_resolved": "26%"}, "mean bond length": {"bar": "missed, with an error in a change of 2.7% among films, against a bar of 2% and 22% for predicting no change", "least_change_taken_as_resolved": "4%"}, "mean coordination number": {"bar": "missed, with an error in a change of 13% (15% among films), against a bar of 10% and 69% for predicting no change", "least_change_taken_as_resolved": "17%"}}}, "atoms_in_the_cell": {"O": 66, "Ta": 12, "Ti": 18}, "density_g_per_cm3": 5.965, "youngs_modulus_gpa": 113.807, "mean_coordination": 5.767, "mean_bond_length_angstrom": 1.954, "formation_energy_ev_per_atom": -3.172, "bulk_modulus_gpa": 95.634, "shear_modulus_gpa": 43.716, "failures": [], "structure_from_the_learned_potential": {"cubic_cell_side_angstrom": 10.491, "positions_angstrom": {"O": [[9.515, 0.506, 3.516], [6.527, 0.251, 6.332], [5.347, 7.294, 3.716], [8.377, 7.446, 5.831], [9.795, 6.498, 7.585], [5.244, 3.539, 8.618], [3.885, 6.94, 5.65], [0.689, 1.57, 6.003], [8.772, 0.481, 5.776], [8.783, 7.742, 1.475], [9.801, 0.799, 8.285], [3.325, 2.088, 5.232], [8.043, 2.925, 4.52], [0.539, 3.428, 4.091], [3.815, 4.6, 6.249], [5.821, 2.921, 6.099], [6.335, 5.202, 5.166], [2.945, 4.663, 3.998], [1.486, 7.322, 5.992], [7.288, 2.561, 10.273], [4.325, 9.726, 5.254], [2.651, 7.788, 3.547], [2.42, 2.934, 7.35], [8.679, 9.036, 8.105], [3.301, 8.768, 7.208], [9.312, 3.028, 2.096], [5.083, 4.944, 2.629], [8.757, 0.442, 0.45], [10.275, 6.075, 3.673], [3.449, 7.02, 0.609], [7.775, 2.623, 7.623], [1.194, 4.996, 6.299], [7.462, 5.195, 7.672], [6.746, 9.499, 0.956], [1.152, 5.446, 9.436], [4.231, 9.415, 2.374], [3.607, 6.376, 8.466], [6.192, 8.121, 7.237], [4.407, 0.971, 7.86], [7.084, 0.072, 9.142], [8.806, 5.03, 10.101], [6.129, 7.065, 1.369], [7.633, 7.332, 9.617], [10.198, 8.45, 4.326], [0.817, 1.487, 1.301], [1.16, 6.963, 1.504], [8.151, 5.279, 2.411], [3.438, 4.399, 0.609], [5.548, 1.238, 4.06], [4.713, 9.316, 9.076], [6.289, 5.043, 0.03], [3.22, 1.791, 2.571], [0.863, 9.27, 2.143], [7.061, 9.499, 3.714], [7.389, 1.331, 2.362], [1.975, 10.215, 4.495], [10.358, 3.334, 8.299], [4.976, 1.038, 0.322], [1.69, 0.287, 8.512], [1.122, 4.179, 1.424], [2.692, 2.059, 9.99], [10.083, 8.998, 10.179], [9.079, 4.921, 5.478], [0.222, 9.344, 6.56], [1.499, 8.009, 8.766], [2.789, 9.547, 0.093]], "Ta": [[2.023, 3.601, 5.244], [10.101, 6.697, 5.573], [4.711, 5.636, 4.402], [5.068, 9.657, 7.113], [8.021, 0.773, 7.613], [9.286, 4.194, 3.582], [0.129, 10.43, 5.036], [7.373, 0.75, 4.252], [2.553, 8.528, 1.734], [8.177, 9.077, 10.151], [2.285, 2.657, 1.211], [0.308, 9.447, 8.478]], "Ti": [[10.286, 7.761, 2.556], [7.36, 3.986, 6.073], [2.773, 6.054, 6.868], [7.79, 6.13, 0.861], [10.026, 5.034, 8.74], [4.415, 2.844, 7.179], [4.873, 5.616, 1.015], [0.974, 1.943, 7.813], [5.887, 8.582, 2.537], [2.761, 8.509, 5.201], [1.912, 5.537, 0.54], [3.283, 8.072, 9.059], [7.786, 7.255, 7.549], [3.749, 0.509, 9.667], [6.937, 3.905, 9.152], [3.82, 0.813, 4.073], [6.814, 1.018, 0.64], [9.574, 1.29, 1.82]]}}, "structure_relaxed_by_dft": {"cubic_cell_side_angstrom": 10.441, "positions_angstrom": {"O": [[9.476, 0.532, 3.486], [6.523, 0.256, 6.298], [5.291, 7.255, 3.684], [8.346, 7.405, 5.814], [9.76, 6.483, 7.589], [5.189, 3.5, 8.563], [3.86, 6.88, 5.62], [0.74, 1.583, 5.982], [8.765, 0.478, 5.752], [8.696, 7.761, 1.451], [9.798, 0.787, 8.257], [3.343, 2.056, 5.222], [8.015, 2.889, 4.484], [0.521, 3.382, 4.053], [3.806, 4.56, 6.194], [5.81, 2.875, 6.036], [6.31, 5.18, 5.143], [2.915, 4.617, 3.951], [1.487, 7.277, 6.002], [7.232, 2.545, 10.218], [4.321, 9.658, 5.247], [2.611, 7.716, 3.54], [2.409, 2.957, 7.302], [8.656, 9.01, 8.08], [3.305, 8.688, 7.187], [9.233, 3.048, 2.026], [5.097, 4.891, 2.603], [8.682, 0.443, 0.436], [10.236, 6.051, 3.656], [3.422, 6.995, 0.62], [7.754, 2.623, 7.582], [1.169, 4.96, 6.257], [7.407, 5.186, 7.633], [6.664, 9.482, 0.953], [1.222, 5.386, 9.344], [4.187, 9.421, 2.421], [3.663, 6.32, 8.426], [6.167, 8.069, 7.218], [4.366, 0.961, 7.802], [7.014, 0.075, 9.084], [8.831, 5.05, 10.084], [6.084, 7.047, 1.35], [7.581, 7.303, 9.56], [10.166, 8.421, 4.324], [0.81, 1.485, 1.292], [1.105, 6.958, 1.466], [8.108, 5.304, 2.408], [3.406, 4.376, 0.624], [5.521, 1.206, 4.025], [4.677, 9.285, 9.057], [6.271, 5.033, 0.012], [3.186, 1.814, 2.566], [0.831, 9.245, 2.156], [7.077, 9.439, 3.689], [7.325, 1.338, 2.341], [2.0, 10.173, 4.454], [10.324, 3.287, 8.305], [4.868, 1.096, 0.327], [1.735, 0.233, 8.465], [1.075, 4.168, 1.414], [2.575, 2.084, 9.871], [10.054, 8.976, 10.158], [9.049, 4.88, 5.46], [0.274, 9.313, 6.526], [1.517, 7.923, 8.779], [2.771, 9.529, 0.13]], "Ta": [[2.003, 3.537, 5.225], [10.07, 6.651, 5.564], [4.67, 5.574, 4.368], [5.063, 9.617, 7.094], [8.011, 0.763, 7.582], [9.247, 4.175, 3.541], [0.153, 10.396, 4.997], [7.356, 0.757, 4.232], [2.526, 8.5, 1.754], [8.136, 9.049, 10.119], [2.28, 2.676, 1.184], [0.322, 9.359, 8.446]], "Ti": [[10.199, 7.743, 2.551], [7.337, 3.963, 6.025], [2.759, 6.01, 6.858], [7.755, 6.112, 0.84], [10.015, 4.998, 8.711], [4.385, 2.805, 7.089], [4.86, 5.603, 1.01], [1.016, 1.919, 7.838], [5.852, 8.56, 2.546], [2.775, 8.467, 5.193], [1.88, 5.526, 0.546], [3.302, 7.992, 9.049], [7.735, 7.173, 7.528], [3.664, 0.516, 9.601], [6.863, 3.866, 9.085], [3.801, 0.786, 4.017], [6.707, 1.019, 0.642], [9.525, 1.308, 1.781]]}}, "run_times": ["melt and quench on the learned potential PET-MAD-S 1.6, 6 runs (96 to 99 atoms): 8,002 to 9,063 s each on 4 vCPUs (AMD EPYC).", "r²SCAN+rVV10 relaxation in VASP, 6 runs (96 to 99 atoms): 387 to 942 s each on 16 vCPUs (AMD EPYC, Intel Xeon).", "r²SCAN response to a field in VASP, 4 runs (96 to 99 atoms): 867 to 3,500 s each on 16 vCPUs (AMD EPYC, Intel Xeon).", "r²SCAN+rVV10 force constants in VASP, 4 runs (96 to 99 atoms): 612 to 1,098 s each on 16 vCPUs (AMD EPYC).", "r²SCAN+rVV10 elastic constants in VASP, 6 runs (96 to 99 atoms): 899 to 1,502 s each on 16 vCPUs (AMD EPYC, Intel Xeon).", "HSE06 levels in VASP, 4 runs (96 to 99 atoms): 180 to 254 s each on 16 vCPUs (AMD EPYC, Intel Xeon).", "r²SCAN optical spectrum in VASP, 4 runs (96 to 99 atoms): 537 to 1,248 s each on 16 vCPUs (AMD EPYC, Intel Xeon)."]}